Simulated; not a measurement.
{"formula": "Cu2MgSiSe2S2", "space_group": "Fmm2", "property": "Seebeck coefficient against doping and temperature", "of": {"carriers": "holes"}, "method": {"name": "Boltzmann equation at a constant relaxation time, on HSE06's bands with spin–orbit coupling, as our own script fitted them to its levels and r²SCAN's", "program": "The DFT code and BoltzTraP2 26.3.1"}, "notes": ["BoltzTraP2 interpolated the bands from 316 k-points that symmetry leaves distinct, and misses further points near the edges by about 1 meV.", "Each mass is that of one parabolic band with as many holes and the same conductivity or Seebeck coefficient.", "The values without an axis are for grains of all orientations side by side.", "While one sign of carrier conducts, the coefficient depends on how the relaxation time changes with energy, and not on its length. The second set of values has scattering in proportion to the density of states, which in doped crystals missed measurements by more, nearly always falling short, and sometimes had the wrong sign.", "Doping only moves the Fermi level in the static crystal's bands, which is crude at 10²¹ per cm³. Phonon drag and polarons are left out, and whether the crystal can be so doped or so heated isn't calculated.", "The remaining notes are on the crystal's structure and ground state.", "r²SCAN puts Cu's and Ag's filled d levels too high, so such a compound's gap is typically 0.6 to 1.1 eV too narrow, and can close."], "caution": "Some of these results are doubtful; see the notes after them.", "values": {"net_doping_per_cm3": [1e+18, 1e+19, 1e+20, 1e+21], "seebeck_coefficient_microvolt_per_K": {"300 K": [494, 302, 155, 94], "600 K": [673, 476, 294, 154], "900 K": [762, 564, 370, 196]}, "seebeck_coefficient_with_scattering_by_density_of_states_microvolt_per_K": {"300 K": [406, 214, 51, 14], "600 K": [532, 336, 151, 46], "900 K": [622, 424, 233, 90]}, "seebeck_coefficient_by_axis_microvolt_per_K": {"a": {"300 K": [488, 296, 147, 94], "600 K": [663, 466, 285, 146], "900 K": [748, 550, 356, 181]}, "b": {"300 K": [546, 358, 218, 103], "600 K": [736, 539, 349, 184], "900 K": [817, 619, 422, 238]}, "c": {"300 K": [501, 308, 153, 87], "600 K": [670, 473, 290, 156], "900 K": [767, 569, 376, 206]}}, "conductivity_over_relaxation_time_1e18_per_ohm_m_s": {"300 K": [0.045, 0.44, 3.6, 25], "600 K": [0.03, 0.3, 2.8, 23], "900 K": [0.024, 0.24, 2.3, 21]}, "conductivity_over_relaxation_time_by_axis_1e18_per_ohm_m_s": {"a": {"300 K": [0.1, 0.98, 7.8, 50], "600 K": [0.063, 0.63, 5.8, 45], "900 K": [0.047, 0.47, 4.6, 39]}, "b": {"300 K": [0.0094, 0.094, 1.0, 11], "600 K": [0.011, 0.11, 1.1, 11], "900 K": [0.011, 0.11, 1.1, 11]}, "c": {"300 K": [0.025, 0.24, 2.1, 13], "600 K": [0.017, 0.17, 1.6, 12], "900 K": [0.013, 0.13, 1.3, 11]}}, "fermi_level_below_the_valence_band_top_eV": {"300 K": [-0.08, -0.02, 0.06, 0.18], "600 K": [-0.25, -0.13, 0.0, 0.15], "900 K": [-0.45, -0.28, -0.09, 0.11]}, "conductivity_mass_in_electron_masses": {"300 K": [0.63, 0.64, 0.78, 1.1], "600 K": [0.93, 0.94, 1.0, 1.2], "900 K": [1.2, 1.2, 1.2, 1.4]}, "seebeck_mass_in_electron_masses": {"300 K": [1.0, 1.0, 1.4, 3.3], "600 K": [2.0, 2.0, 2.2, 3.2], "900 K": [2.7, 2.7, 2.8, 3.1]}, "highest_power_factor_over_relaxation_time_1e10_W_per_m_K2_s": {"300 K": 22, "600 K": 54, "900 K": 80}, "doping_at_that_power_factor_per_cm3": {"300 K": 1e+21, "600 K": 1e+21, "900 K": 1e+21}, "seebeck_coefficient_at_that_power_factor_microvolt_per_K": {"300 K": 94, "600 K": 154, "900 K": 196}, "with_a_coefficient_of_at_least_100_microvolt_per_K": {"highest_power_factor_over_relaxation_time_1e10_W_per_m_K2_s": {"300 K": 21}, "doping_at_that_power_factor_per_cm3": {"300 K": 8e+20}, "seebeck_coefficient_at_that_power_factor_microvolt_per_K": {"300 K": 101}}, "gap_of_these_bands_eV": 2.39}, "structure": {"cell": {"a": 7.811, "b": 7.832, "c": 10.548}, "sites": [["Cu", "8b", 0.25, 0.25, 0], ["Mg", "4a", 0, 0, 0.2234], ["Si", "4a", 0, 0, 0.7328], ["Se", "8c", 0, 0.2318, 0.864], ["S", "8d", 0.2214, 0, 0.6101]], "relaxed_in": "r²SCAN", "starting_structure": "a calculated one from the Open Quantum Materials Database"}, "ground_state": {"method": "r²SCAN", "program": "dft", "energy_above_hull_meV_per_atom": 25, "magnetic_order": "none"}, "notes_on_the_results": {"notes": ["The bands are r²SCAN's, corrected by a fit to HSE06's own levels at 44 k-points. Near the edges the fit misses a point that is left out of it by about 7 meV, on average.", "The bands have a gap of 2.39 eV, against a gap of 1.66 eV in r²SCAN with spin–orbit coupling.", "Within 0.3 eV of their top, the valence bands have maxima at Γ (one valley), at the zone-boundary point k = (1, 0, 0) (one valley, 0.11 eV lower) and at the zone-boundary point k = (0, 1, 0) (one valley, 0.27 eV lower). Here k is in the reciprocal axes of the conventional cell. Valleys with a barrier of under 15 meV between them count as one.", "The highest power factor is sought among the dopings of 10¹⁷ to 10²¹ per cm³ that give the coefficient the carriers' own sign, and leave the Fermi level within 0.5 eV of the gap. At 300, 600 and 900 K it is still rising at one of those limits. At 300 K its coefficient is under 100 μV/K in size, so the carriers' own conduction of heat would leave a poor thermoelectric."], "on_the_method": {"known_error": "In our only tests with gaps over 1 eV in r²SCAN, on three oxides and TiCoSb, whose gaps reach 2.2 eV, it fell short of all 14 measured coefficients, typically by a third."}}, "run_times": {"this_property": ["r²SCAN+SOC single point with band energies, 5 runs (8 atoms, 4×4×4 k-mesh): from 16 s (bands at 33 k-points) to 27 s (bands at 91 k-points) on 16 vCPUs (AMD EPYC), summing to 1.8 min.", "r²SCAN+SOC single point with band energies, 3 runs (8 atoms, 4×4×4 k-mesh): from 47 s (bands at 8 k-points) to 55 s (bands at 14 k-points) on 4 vCPUs (AMD EPYC), summing to 2.5 min.", "Gaussian-process model of a hybrid's correction to the bands, 3 runs: 2 s each on 4 vCPUs (AMD EPYC), summing to 6 s.", "HSE06+SOC single point with band energies, 2 runs (8 atoms, 3×3×3 k-mesh, light settings): 2.3 min (bands at 16 k-points) and 3.0 min (bands at 20 k-points) on 16 vCPUs (AMD EPYC).", "BoltzTraP2, band interpolation and Boltzmann transport (8 atoms, 14 bands, 316 irreducible k-points): 16 s on 4 vCPUs (AMD EPYC).", "BoltzTraP2, band interpolation and search for valleys (8 atoms, 14 bands, 316 irreducible k-points): 13 s on 4 vCPUs (AMD EPYC).", "Together these used 2.1 vCPU-hours."]}}